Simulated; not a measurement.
{"formula": "PbMoO4", "space_group": "I4_1/a", "property": "relaxed structure and ground state", "method": {"name": "r²SCAN+D4", "program": "dft", "in_general": "The crystal is relaxed with density functional theory in a plane-wave PAW code, using r²SCAN+D4, with spin. That is r²SCAN, a meta-GGA functional, with the D4 correction for dispersion forces. DFT starts from a learned potential's guess (PET-MAD or PET-OMat) where that lies near the starting structure, and from the starting structure too where the guess goes far. A few collinear magnetic orders are tried wherever a moment survives, and the relaxation keeps the starting symmetry unless such an order lowers it. All this is at 0 K, for perfectly ordered crystals, without zero-point energy, spin–orbit coupling or a Hubbard U. D4 adds an attraction between pairs of atoms, whose strength goes by their elements, their numbers of neighbours and their estimated charges, and a term for triples. For many elements the pairs' strength can change abruptly with the number of neighbours, which put steps of up to 40 meV per atom in the energies of their measured crystals as we scaled the cells. Such steps turned up with Be, Na, Mg, K, Ca, Cr, Mn, Fe, Co, Ni, Rb, Sr, Tc, Ru, Pd, In, Sn, Cs, Ba, Eu, Re, Os, Tl and Pb, though seldom with some of them. Smaller ones, of up to about 7 meV per atom, also turned up with some of the other elements, most often Mo and W.", "caveats": ["Spin–orbit coupling, which is left out, may narrow this gap. In our tests on 186 insulators with lead, pooled over methods from PBE and r²SCAN to hybrids and G₀W₀, it took 0.3 eV off the gap in the median, and up to 1.4."]}, "notes": ["The dispersion term of r²SCAN+D4 can change abruptly with an atom's number of neighbours. As we scaled measured crystals' cells, this put steps of up to 13 meV per atom in the energies of some with Pb. We didn't check this crystal or its elements' references for such a step. One could make its cell and energy wrong."], "values": {"volume_Å3_per_atom": 15.0, "density_g_per_cm3": 6.78, "formation_energy_eV_per_atom": -2.015, "band_gap_eV": 3.03, "least_direct_gap_eV": 3.17, "magnetic_order": "none"}, "structure": {"origin_choice": 2, "cell": {"a": 5.463, "c": 12.058}, "sites": [["Pb", "4a", 0, 0.25, 0.125], ["Mo", "4b", 0, 0.25, 0.625], ["O", "16f", 0.1386, 0.0176, 0.7064]], "relaxed_in": "r²SCAN+D4", "starting_structure": "a measured one from the Crystallography Open Database", "before_relaxation": {"space_group": "I4_1/a", "origin_choice": 2, "cell": {"a": 5.431, "c": 12.106}, "sites": [["Pb", "4a", 0, 0.25, 0.125], ["Mo", "4b", 0, 0.25, 0.625], ["O", "16f", 0.1366, 0.0148, 0.7061]]}}, "measured": ["Measured at an unlisted temperature: a = 5.431 Å and c = 12.106 Å (Leciejewicz, Zeitschrift für Kristallographie 121, 158, 1965; COD 9008105). The relaxed volume is 0.8% larger. In the measured cell, the relaxed fractional coordinates put every atom within 0.02 Å of its measured place."], "notes_on_the_results": {"notes": ["Relaxed PbMoO₄: space group I4_1/a, 12 atoms in the primitive cell, 15.00 Å³ per atom, 6.78 g/cm³", "Neighbours: Pb has 8 O (4 at 2.62 and 4 at 2.65 Å) [PbO₈ triangular dodecahedron]. Mo has 4 O at 1.77 Å [MoO₄ tetrahedron]. O has 1 Mo at 1.77 Å and 2 Pb at 2.62 and 2.65 Å. The shortest Pb–Mo distance is 3.86 Å.", "Formation energy: −2.015 eV per atom, from fcc Pb (space group Fm-3m), bcc Mo (space group Im-3m) and O₂ molecules.", "Magnetism: no moments survive from a start with parallel spins.", "Band gap (r²SCAN+D4): 3.03 eV, indirect, from a point near k = (0.34, 0.4, 0) to a point near k = (0.48, 0.03, 0). The least direct gap is 3.17 eV, at a point near k = (0.47, 0.01, 0). Spin–orbit coupling, which is left out, may narrow this gap. In our tests on 186 insulators with lead, pooled over methods from PBE and r²SCAN to hybrids and G₀W₀, it took 0.3 eV off the gap in the median, and up to 1.4. Here k is in the reciprocal axes of the conventional cell."]}, "run_times": {"this_calculation": ["r²SCAN+D4 single point (12 atoms, 75 k-points, spin-polarised): 22 s on 4 vCPUs (Intel Xeon).", "r²SCAN+D4 relaxation (12 atoms, 75 k-points, 10 steps): 42 s on 4 vCPUs (Intel Xeon).", "r²SCAN+D4 relaxation (12 atoms, 200 k-points, 2 steps): 14 s on 16 vCPUs (Intel Xeon).", "r²SCAN+D4 single point with band energies, 3 runs (12 atoms, 75 k-points): from 9 s (bands at 51 k-points) to 10 s (bands at 15 k-points) on 4 vCPUs (Intel Xeon), summing to 28 s.", "Together these used 9.9 vCPU-minutes."]}}